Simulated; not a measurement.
{"formula": "CoSi2", "space_group": "Fm-3m", "property": "dilute substitutional solute", "of": {"solute": "B", "on_the_site_of": "Si"}, "method": {"name": "r²SCAN supercell, relaxed in a fixed cell and corrected for its strain", "program": "dft", "known_error": "In pure non-magnetic metals, plain r²SCAN missed 22 measured heats of solution by 0.13 eV on average and up to 0.5, 32 changes of volume by 0.6 Å³ and up to 3.8, with transition metals' the worst, and 18 bindings with a vacancy by 0.07 eV and up to 0.2, and all three heats at saturation were 0.3 to 0.7 eV too high; no compound was checked."}, "notes": ["One atom of B took the place of one of Si in a supercell of 60 atoms that repeats every 9.9 Å, and the atoms were relaxed in the fixed cell.", "No site between the atoms was calculated, and B usually prefers one in a metal. Each relaxation kept its starting symmetry, so a lower form with less would have been missed. Zero-point motion and the entropy of vibrations are left out."], "values": {"replaces": "Si", "heat_of_solution_from_its_element_eV": 1.85, "chemical_potential_of_the_replaced_atom_for_that_heat_from_its_element_eV": -0.25, "heat_of_solution_at_saturation_eV": 1.85, "change_of_volume_Å3_per_solute_atom": -5.7, "strongest_binding_with_a_neighbouring_vacancy_that_is_not_rare_at_that_chemical_potential_eV": 0.48, "that_vacancy_is_of": "Co"}, "structure": {"cell": {"a": 5.315}, "sites": [["Co", "4a", 0, 0, 0], ["Si", "8c", 0.25, 0.25, 0.25]], "relaxed_in": "r²SCAN", "starting_structure": "a measured one from the Crystallography Open Database"}, "ground_state": {"method": "r²SCAN", "program": "dft", "energy_above_hull_meV_per_atom": 0, "magnetic_order": "none"}, "notes_on_the_results": {"notes": ["Its heat of solution on Si is 1.85 eV, counted from α-rhombohedral B (space group R-3m). That is for the growth of the host that favours the solute most, with a chemical potential, counted from the element at 0 K, of −0.25 eV for Si, in equilibrium with solid CoSi from the Materials Project. None of the compounds of B that were calculated would form first in that growth, so the heat at saturation is the same. The higher that is, the less dissolves there. The other elements' sites weren't calculated, and may be cheaper.", "Relaxing moves the nearest atoms: 4 Co by 0.12 Å inwards on average; 6 Si by under 0.01 Å on average. By the cell's stress and the host's bulk modulus, each atom of B would shrink the crystal by 5.7 Å³, or 45% of a mean atom's volume. For the fixed cell's strain, 0.02 eV has been taken off its energy there. No moment was put on the solute.", "Its binding energy with a vacancy of Co at 2.30 Å is 0.48 eV, so they attract. There the B, which is on Si, moves 0.51 Å away from the empty site. With other neighbours it is 0.29 eV for Si at 2.66 Å. Each is counted from the solute and the vacancy in cells of their own, with every cell corrected for its strain. A lone vacancy takes 1.30 eV on Co and 2.09 eV on Si, in the growth for which the heat of solution is given. A kind that takes over 0.3 eV more than the cheapest is rare, and its binding doesn't count."]}, "run_times": {"this_property": ["Choice of a supercell: 4 s on 16 vCPUs (Intel Xeon).", "r²SCAN single point, 7 runs: from 14 s (3 atoms, 3,840 k-points) to 9.5 min (59 atoms, 192 k-points) on 4 vCPUs, summing to 16 min.", "r²SCAN single point, 6 runs: from 44 s (60 atoms, 3×3×3 k-mesh, spin-polarised) to 3.1 min (59 atoms, 192 k-points) on 16 vCPUs (AMD EPYC), summing to 10 min.", "r²SCAN relaxation in a fixed cell, 7 runs (3×3×3 k-mesh): from 27 s (60 atoms, 4 steps) to 92 s (59 atoms, 6 steps) on 16 vCPUs (AMD EPYC), summing to 6.6 min.", "r²SCAN relaxation in a fixed cell (59 atoms, 3×3×3 k-mesh, 4 steps): 3 s on one H100 GPU.", "r²SCAN relaxation in a fixed cell, 2 runs (60 atoms, 3×3×3 k-mesh): 65 s (5 steps) and 79 s (4 steps) on 4 vCPUs.", "Together these used 5.8 vCPU-hours and 3 s of an H100.", "Its runs, timed or not, include those on the perfect crystal, but not any shared ones behind its elements' energies and its competing phases."]}}